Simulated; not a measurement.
{"formula": "BaPd2In2Ga", "space_group": "P4/mmm", "property": "relaxed structure and formation energy", "method": {"name": "r²SCAN", "program": "dft", "known_error": "On alloys and other crystals with few anions or none in our tests, it missed measured formation enthalpies by 0.05 eV per atom and volumes by 1.5% on average. Its competing phases and elements may have used any of our builds. Put on one zero, their energies agreed within 0.13 meV per atom in nine of ten, but about one magnetic run in fifty ended in another state."}, "notes": ["A learned potential took the relaxation's first steps, and DFT finished it. No distortion of lower symmetry was looked for, except any that an order of spins or orbitals brings, so the crystal may be unstable against one.", "The hull is built from a list of measured and predicted phases of these elements, in the same method. Most of those were relaxed by a learned potential and then loosely by DFT, which in a few left the potential's cell as it was.", "In our tests the cohesive energies of 22 transition metals missed by 0.4 eV per atom on average, and a compound carries its elements' errors in proportion.", "The states at the Fermi level are averaged over about 0.1 eV.", "Our list of phases has no other structure of this formula, so none was compared."], "structure": {"cell": {"a": 4.783, "c": 6.389}, "sites": [["Ba", "1a", 0, 0, 0], ["Pd", "2e", 0, 0.5, 0.5], ["In", "2h", 0.5, 0.5, 0.2558], ["Ga", "1b", 0, 0, 0.5]], "relaxed_in": "r²SCAN", "before_relaxation": {"source": "a calculated one from the Alexandria database", "space_group": "P4/mmm", "cell": {"a": 4.83, "c": 6.423}, "sites": [["Ba", "1a", 0, 0, 0], ["Pd", "2e", 0, 0.5, 0.5], ["In", "2h", 0.5, 0.5, 0.2522], ["Ga", "1b", 0, 0, 0.5]]}}, "values": {"formation_energy_eV_per_atom": -0.585, "energy_above_hull_meV_per_atom": 98, "cohesive_energy_eV_per_atom": 3.56, "band_gap_eV": 0.0, "states_at_fermi_level_per_eV_per_atom": 0.37, "unenhanced_sommerfeld_coefficient_mJ_per_K2_per_mol_of_atoms": 0.87, "density_g_per_cm3": 7.38, "volume_Å3_per_atom": 24.36, "magnetic_order": "none", "dimensions_of_bonding": 3, "is_polar": false, "nearest_neighbours_Å": {"Pd–Ga": 2.39, "Pd–In": 2.86, "Ba–Ga": 3.19}, "neighbours": {"Ba": "2 Ga at 3.19 Å (180° apart) and 8 In at 3.76 Å", "Pd": "2 Ga at 2.39 Å (180° apart) and 4 In at 2.86 Å", "In": "4 Pd at 2.86 Å, 2 In at 3.12 and 3.27 Å, 4 Ga at 3.72 Å and 4 Ba at 3.76 Å", "Ga": "4 Pd at 2.39 Å and 2 Ba at 3.19 Å"}, "shortest_distances_of_other_pairs_Å": {"Pd–Pd": 3.38, "Ba–Pd": 3.99}, "lowest_mixture_of_other_formulas": [{"formula": "BaPd3Ga2", "space_group": "Imma", "share_of_atoms": 0.429, "formation_energy_eV_per_atom": -0.776, "structure_is_from": "our own calculations"}, {"formula": "BaIn2", "space_group": "Imma", "share_of_atoms": 0.286, "formation_energy_eV_per_atom": -0.655, "structure_is_from": "the Materials Project"}, {"formula": "Pd2In3", "space_group": "P-3m1", "share_of_atoms": 0.238, "formation_energy_eV_per_atom": -0.556, "structure_is_from": "the Materials Project"}, {"formula": "PdGa", "space_group": "P2_13", "share_of_atoms": 0.048, "formation_energy_eV_per_atom": -0.656, "structure_is_from": "the Materials Project"}], "energy_above_that_mixture_meV_per_atom": 98}, "notes_on_the_results": {"notes": ["The formation energy is relative to bcc Ba, fcc Pd (ferromagnetic in r²SCAN, unlike the real metal; the moments lower that metal by about 10 meV per Pd atom), tetragonal In and α-Ga.", "No lower state came from starting with parallel spins."]}, "run_times": {"relaxation_and_ground_state": ["The learned potential PET-MAD, first guess at the structure, which DFT may not use (6 atoms): 13 s on 4 vCPUs (AMD EPYC).", "r²SCAN single point, 5 runs (6 atoms): from 9 s (216 k-points, light settings) to 21 s (216 k-points, spin-polarised, light settings) on 4 vCPUs (Intel Xeon), summing to 72 s.", "r²SCAN relaxation (6 atoms, 256 k-points, 5 steps): 22 s on 4 vCPUs (Intel Xeon).", "r²SCAN relaxation (6 atoms, 640 k-points, 3 steps): 5 s on 16 vCPUs (AMD EPYC).", "r²SCAN single point with band energies (6 atoms, 294 k-points, bands at 157 k-points): 24 s on 4 vCPUs (Intel Xeon).", "Together these used 10 vCPU-minutes."]}}